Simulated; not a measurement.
{"formula": "FeZn5", "space_group": "Cmmm", "property": "electric field gradients and quadrupole couplings", "method": {"name": "r²SCAN", "program": "dft", "known_error": "In our tests on 74 crystals, none a known magnet or with a U, 83 quadrupole couplings lay typically 10% from the measured ones, but small ones can be far off, and in four salts with nearly degenerate d orbitals Fe's Mössbauer splittings were mostly 1.6 to 3 times too large."}, "notes": ["The gradients are for atoms at rest. Vzz is the tensor's principal value of largest size. A coupling is the size of eQVzz/h, for the isotope's tabulated quadrupole moment Q (Stone, IAEA, INDC(NDS)-0833, 2021). A site's number counts its element's sites in the structure's order.", "The gradients are those of the magnetic state, whose order, uneven filling of the orbitals or slight distortion can give a site a gradient or an asymmetry that the structure's symmetry forbids. Where it makes a site's atoms differ, the largest is given. An NQR line leaves out the hyperfine field of that order, which would split it.", "The remaining notes are on the crystal's structure and ground state.", "r²SCAN puts the magnetic metals Cr, Fe and Co too low in energy beside many of their compounds, so one that has been made can seem unstable, most of all where that element is among its competing phases.", "r²SCAN can give a metal moments that are too large, or that the real one lacks, and can choose the wrong order."], "caution": "Some of these results are doubtful; see the notes after them.", "values": {"sites": {"Fe": {"Vzz_1e21_V_per_m2": -0.18, "asymmetry": 0.87}, "Zn1": {"Vzz_1e21_V_per_m2": 3.71, "asymmetry": 0.18, "Vzz_axis": "along b", "isotope": "67Zn", "quadrupole_coupling_size_MHz": 10.9, "highest_NQR_line_MHz": 3.26}, "Zn2": {"Vzz_1e21_V_per_m2": 1.36, "asymmetry": 0.52, "Vzz_axis": "along c", "isotope": "67Zn", "quadrupole_coupling_size_MHz": 4.02, "highest_NQR_line_MHz": 1.15}, "Zn3": {"Vzz_1e21_V_per_m2": 1.89, "asymmetry": 0.26, "Vzz_axis": "along a", "isotope": "67Zn", "quadrupole_coupling_size_MHz": 5.59, "highest_NQR_line_MHz": 1.65}}}, "structure": {"cell": {"a": 3.78, "b": 11.241, "c": 3.781}, "sites": [["Fe", "2a", 0, 0, 0], ["Zn", "2c", 0.5, 0, 0.5], ["Zn", "4i", 0, 0.3337, 0], ["Zn", "4j", 0, 0.1629, 0.5]], "relaxed_in": "r²SCAN", "starting_structure": "a calculated one from the Alexandria database"}, "ground_state": {"method": "r²SCAN", "program": "dft", "energy_above_hull_meV_per_atom": 14, "magnetic_order": "antiferromagnetic"}, "notes_on_the_results": {"notes": ["At Fe, a coarser mesh of k-points may change the gradient by up to a quarter, or by 0.04 × 10²¹ V/m² where it is small.", "Where the asymmetry is near 1, Vzz's sign and axis say little."]}, "run_times": {"this_property": ["r²SCAN single point with electric field gradients, 2 runs (12 atoms, spin-polarised): 36 s (616 k-points) and 53 s (1,152 k-points) on 16 vCPUs (AMD EPYC)."]}}